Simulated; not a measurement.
{"formula": "BaPaO3", "space_group": "Pm-3m", "property": "effective masses", "method": {"name": "r²SCAN without spin–orbit coupling or phonons, as the bare bands' conductivity masses, averaged over each edge's carriers at 300 K", "program": "The DFT code and BoltzTraP2 26.3.1"}, "notes": ["The distance to the next band is the least at one k-point, among the states within 0.1 eV of the edge.", "The moments are held in their order, which a real crystal may have lost at 300 K. Another order, even of nearly the same energy, can halve or double a heavy mass.", "Values are capped at 50 mₑ. A heavier mass is only rough, and the interpolation's noise can make it far too light.", "In reality an actinide's 5f bands are much changed by spin–orbit coupling and by correlation, which are left out, so the figures for any edge that is made of them are only a rough guide.", "The remaining notes are on the crystal's structure and ground state.", "A real form can lie above another if it is made at high pressure or temperature. DFT can also misrank two forms, as r²SCAN puts rutile above anatase, and hcp Co above bcc.", "Few compounds of Pa have been made, so a missing competing phase is likelier than usual.", "A partly filled 5f shell has several states in r²SCAN, and a calculation can end in one that is up to 0.1 eV per atom above the lowest, with another gap and another ranking of the magnetic orders.", "r²SCAN puts the filled 5f levels of protactinium too high and the empty ones too low, so the real gap may be much wider than r²SCAN's, as it was by 1.5 to 2 eV in our tests of three dioxides.", "The ground state's two gaps alone don't show whether spin–orbit coupling has inverted the bands.", "With spin–orbit coupling a gap in r²SCAN is usually too narrow, unless the bands are inverted, so it needn't be nearer the real one than the gap without.", "r²SCAN can choose the wrong magnetic order, or give one to a crystal that really has none."], "caution": "Some of these results are doubtful; see the notes after them.", "structure": {"cell": {"a": 4.49}, "sites": [["Ba", "1a", 0, 0, 0], ["Pa", "1b", 0.5, 0.5, 0.5], ["O", "3c", 0, 0.5, 0.5]], "relaxed_in": "r²SCAN", "starting_structure": "a calculated one from the Materials Project"}, "values": {"electron_mass_mₑ": 0.61, "electron_density_of_states_mass_mₑ": 0.94, "effective_density_of_conduction_states_at_300_K_per_cm3": 2.3e+19, "distance_to_the_next_conduction_band_of_its_spin_eV": 0.0, "hole_mass_mₑ": "over 50", "hole_density_of_states_mass_mₑ": 29, "effective_density_of_valence_states_at_300_K_per_cm3": 3.9e+21, "distance_to_the_next_valence_band_of_its_spin_eV": "over 3"}, "ground_state": {"method": "r²SCAN", "program": "dft", "energy_above_hull_meV_per_atom": 57, "magnetic_order": "antiferromagnetic"}, "notes_on_the_results": {"notes": ["Two bands of one spin meet at the conduction bottom.", "Holes: 100 mₑ in all directions. Their density-of-states mass, with all bands and valleys, is 28.8 mₑ. At the edge's own wavevector, the next band of its spin lies 3.85 eV lower. Among the states within 0.1 eV of the edge, that vertical distance is no smaller.", "The gap of these bands, 0.29 eV, is well under HSE06's, 1.46, so their edges may be other states than the real ones, or have other shapes.", "The magnetic cell is twice as large as the crystal's primitive cell. That folds the bands, so the next band can be the same one, brought from another wavevector.", "The remaining notes are on the crystal's structure and ground state.", "The crystal lies 57 meV per atom above another structure of this formula, one built by analogy with a form of BaUO₃, in space group Pnma.", "The ground state's moments on protactinium are the spins alone, without the orbital moments that spin–orbit coupling brings. The real moments on protactinium, and their order, may be quite different, or they may vanish."], "on_the_method": {"known_error": "We have no test on magnets or on bands as narrow as its holes', whose masses depend strongly on the functional, and whose real carriers often hop as small polarons."}}, "run_times": {"this_property": ["r²SCAN single point with band energies, 3 runs (10 atoms, 6×6×6 k-mesh, spin-polarised): from 20 s (bands at 42 k-points) to 21 s (bands at 20 k-points) on 4 vCPUs (AMD EPYC), summing to 61 s.", "r²SCAN single point with band energies, 2 runs (10 atoms, 6×6×6 k-mesh, bands at 320 k-points, spin-polarised): 24 to 27 s each on 16 vCPUs (AMD EPYC).", "BoltzTraP2, band interpolation and Boltzmann transport (10 atoms, 20 bands, 67 irreducible k-points): 8 s on 4 vCPUs (AMD EPYC).", "Together these used 18 vCPU-minutes."]}}